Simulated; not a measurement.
{"formula": "YAsO4", "space_group": "I4_1/amd", "property": "point defect", "of": {"defect": "Gd on Y's site"}, "method": {"name": "r²SCAN supercell at one k-point, searched from several starting structures in PBEsol, corrected for its size, and set against HSE06's band edges, with the 4f electrons of Gd held in the core, as many as Gd³⁺ has, but put in the valence for a final correction to the energy", "program": "VASP 6.6.1, with our DFT code for the band edges and the permittivity, and pydefect 0.10.1 for the correction", "known_error": "This sort of defect wasn't checked systematically, but donors' levels deeper than 0.1 eV were 0.4 eV from measured ones on average, and anion vacancies' 0.6 eV; any level at which the 4f shell of Gd gains or loses an electron is missing, and so is any charge that needs one; formation energies were 0.5 eV off for Schottky and Frenkel pairs, nearly all in halides, and a like calculation of neutral oxygen vacancies was 0.8 eV off. The correction for Gd's 4f electrons hasn't been checked against measurement."}, "notes": ["Charges from +2 to −2 were calculated, in a supercell of 48 atoms whose images lie 9.5 Å apart. There, at one mean-value k-point, away from Γ, VASP relaxed 17 defect structures with PBEsol, and then, with r²SCAN, the best at each charge that the defect held. A relaxation stops, often at its first step in the second functional, once it is predicted to gain under 4 meV more in the first or 8 meV in the second, and that gain is counted. One that runs out of steps may have up to 50 meV left. The size correction (after Kumagai and Oba) uses a static permittivity of 8.9 to 10.2 by axis.", "O₂ is taken as no richer than at 1000 K and 1 bar, and all else is at 0 K.", "An electron that might trap itself beside it wasn't sought. Only the nearest neighbours are listed, so longer bonds may be left out. HSE06 often makes so wide a gap too narrow, by a few tenths of an eV or, in the widest, by over 2 eV, so levels may lie further from one edge or both than is given, and one just inside the true gap may be missed. The edges' error also passes into the formation energies of charged states, and of those with a shallow or localised carrier.", "The remaining notes are on the crystal's structure and ground state.", "The gap in r²SCAN is typically 20 to 30% too narrow, by our tests."], "caution": "Some of these results are doubtful; see the notes after them.", "structure": {"origin_choice": 2, "cell": {"a": 7.067, "c": 6.297}, "sites": [["Y", "4a", 0, 0.75, 0.125], ["As", "4b", 0, 0.25, 0.375], ["O", "16h", 0, 0.0686, 0.2008]], "relaxed_in": "r²SCAN", "starting_structure": "a calculated one from the Materials Project"}, "values": {"host_band_gap_eV": 6.11, "stable_charges": [0], "further_charges_may_be_stable": true, "transition_levels": [], "formation_energy_with_fermi_level_at_valence_band_top_eV": {"0": 0.06}, "formation_energy_with_fermi_level_in_mid_gap_eV": 0.06, "growth_for_these_energies": {"favours_the_defect": "most", "chemical_potentials_from_elements_at_0_K_eV": {"Gd": -5.73, "Y": -6.05}, "in_equilibrium_with": ["solid GdAsO₄ from the Materials Project"]}}, "ground_state": {"method": "r²SCAN", "program": "our DFT code", "energy_above_hull_meV_per_atom": 0, "magnetic_order": "none"}, "notes_on_the_results": {"notes": ["Aligned by the mean electrostatic potential, HSE06's valence-band top lies 0.83 eV below r²SCAN's, and its conduction-band bottom 0.43 eV above r²SCAN's, whose gap is 4.85 eV with the supercell's settings. Unless it is said below, a deep level stays put while those edges move, so its depth changes by that edge's shift.", "At a charge of 0, it has 8 O at 2.31 to 2.43 Å, where Y had 8 O at 2.30 to 2.42 Å. At a charge of −2, it has 8 O at 2.22 to 2.53 Å, where Y had 8 O at 2.30 to 2.42 Å. At a charge of +1 the defect has the localised hole. 76% of its orbital is on one O. The O's bond to As, of 1.69 Å, lengthens by 0.09 Å, its bond to Y, of 2.29 Å, lengthens by 0.17 Å, and its bond to Gd, of 2.43 Å, lengthens by 0.15 Å.", "The following capture's numbers are only for information, and aren't settled, since the energy of one of its two charges isn't. At a charge of +1 the defect can capture an electron from the conduction-band bottom, which frees 5.57 eV. The atoms then move, by 2.5 amu^½ Å in mass-weighted distance, and give 1.15 eV to phonons, so the emission peaks at 4.42 eV. Of that relaxation, 0.41 eV is the correction for the cell's size, mostly for the ions' polarisation beyond it. The motion and its forces are only those within the cell. By the forces that set off that motion, the phonons' mean energy is 59 meV, and so the Huang–Rhys factor is 20. That makes the band 0.61 eV wide at half its height in the cold, and 0.68 eV at 300 K. The two states' parabolas cross 4.2 eV up, which is the classical barrier to capture without light. Any error in HSE06's gap passes into these energies.", "The 4f electrons of Gd are held in the core, so any band edge, level or trapping that they would bring is left out. But the competing phases have those electrons in the valence. So VASP repeated the finished supercell that way at a charge of 0, with the atoms held and seven more unpaired electrons, and likewise the ferromagnetic metal. That moved the formation energy by +0.38 eV at 0, which the energies here include. The change at 0 is taken to hold at charges of +1 and −2 too, where Gd's own state is much the same. The change wasn't calculated at a charge of −1, where Gd's share of the defect's electrons, or of their spin, may differ. An energy or a crossing that is quoted there borrows another charge's change. That matters most where Gd has an unpaired electron, which may gain a few tenths of an eV by aligning with the 4f spin. Each charge's spin and structure were chosen with the 4f electrons still in the core.", "At a charge of −2, but for the move of the conduction-band bottom to HSE06's, electrons are bound hardly more deeply than in the perfect crystal, if at all, and may lie on the host. So that charge isn't counted. A hole traps itself beside it by 0.54 eV, and in the perfect crystal by 0.55 eV, so the defect hardly binds it, and the energy and levels at a charge of +1 aren't counted. Whether a charge more negative than 0 is stable isn't known, since that turns on an energy that this method can't give.", "A localised carrier's energy is from an orbital of the distorted cell without it, and moves with its band edge from r²SCAN to HSE06.", "At one or more charges, the potentials at the distant atoms, on which the correction for the supercell's size is aligned, disagree among themselves. So that correction is unusually uncertain there, and the values that it's likeliest to spoil aren't given."]}, "run_times": {"this_property": ["Our DFT code, r²SCAN single point (12 atoms, 4×4×4 k-mesh): 3 s on 4 vCPUs (Intel Xeon 6975P-C).", "Our DFT code, HSE06 single point with band energies (12 atoms, 32 k-points, bands at 2 k-points): 23 s on 16 vCPUs (AMD EPYC).", "Our DFT code, r²SCAN single point with band energies (12 atoms, 5×5×5 k-mesh, bands at 4 k-points): 7 s on 4 vCPUs (AMD EPYC).", "Our DFT code, r²SCAN DFPT Γ-point phonons, permittivity and Born charges with their ground state (12 atoms, 4×4×4 k-mesh, further k-points of its own for the field's response): 17 s on 16 vCPUs (AMD EPYC).", "pydefect, finite-size charge corrections, 21 runs: 2 to 3 s each on 4 vCPUs (AMD EPYC), summing to 55 s.", "Its runs, timed or not, include those on the perfect crystal, and any on an element, but not those behind its hull of competing phases."]}}